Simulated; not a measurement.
{"formula": "PtS2", "space_group": "P-3m1", "property": "the optical frequencies, with the atoms that move in each", "method": {"name": "lattice dynamics at Γ, starting from the crystal as relaxed in r²SCAN+D3", "program": "our DFT code", "run_in": "r²SCAN+D3", "as_run": ["Our DFT code calculated the vibrations at Γ by perturbation theory in r²SCAN+D3, for the relaxed crystal."], "in_general": "The harmonic frequencies at the zone centre of the primitive cell are calculated in the ground state's own method and magnetic order, for a metal or an insulator. They leave out the longitudinal shift, anharmonicity and the rest of the zone, so they can't show that a crystal is stable. Against 15 or more crystals' measurements, r²SCAN's and HSE06's highest frequency was typically 2 or 3% off, more if soft. Our DFT code gives the force constants, or VASP the forces on displaced atoms, from which our own scripts take them. The scripts impose the crystal's symmetry and the acoustic sum rule, and find the modes."}, "notes": ["Our DFT code calculated the vibrations at Γ by perturbation theory in r²SCAN+D3, for the relaxed crystal."], "structure": {"cell": {"a": 3.552, "c": 5.088}, "sites": [["Pt", "1a", 0, 0, 0], ["S", "2d", "1/3", "2/3", 0.2402]], "relaxed_in": "r²SCAN+D3", "starting_structure": "a measured one from the Crystallography Open Database"}, "values": {"lowest_optical_vibration_at_Γ_in_cm⁻¹": 307, "highest_vibration_at_Γ_without_the_longitudinal_shift_in_cm⁻¹": 346}, "notes_on_the_results": {"notes": ["Optical vibrations at Γ in cm⁻¹, each with the element that has the largest share of its kinetic energy: 307 (×2, 100% S), 311 (×2, 75% S), 329 (75% S), 346 (100% S). In a polar crystal these are the transverse frequencies.", "Each element's frequency in cm⁻¹, if one of its atoms moved in every primitive cell, all in step, with the other atoms held, as a root mean square over sites and directions: Pt 158 and S 299. That leaves out the forces between an atom and its own copies, the nearest 3.6 Å away, so an atom that moved alone could be far faster. The root mean square of all the frequencies at Γ, with the three acoustic ones as zero, is 260 cm⁻¹."]}, "run_times": {"this_calculation": ["Our DFT code, r²SCAN+D3 DFPT Γ-point phonons with their ground state (3 atoms, 450 k-points): 63 s on 4 vCPUs (Intel Xeon)."]}}